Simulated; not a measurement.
{"formula": "Bi2HgIrO8", "space_group": "Cmmm", "property": "magnetic ground state among collinear orders", "method": {"name": "r²SCAN", "program": "The DFT code, and the DFT code for spin–orbit coupling, in r²SCAN's locally collinear form", "known_error": "On oxides and halides that come out as metals without a U in our tests, it told rightly whether a magnet has a net moment or is an antiferromagnet in 25 of 44, and gave moments to 32 of 38 that have no magnetic order. Its competing phases and elements may have used any of our builds. Put on one zero, their energies agreed within 0.13 meV per atom in nine of ten, but about one magnetic run in fifty ended in another state."}, "notes": ["The moments are spins alone, and a site's is that within a sphere whose radius is about 0.4 of its atom's shortest bond. That holds only a third to three quarters of a 4d or 5d ion's spin.", "A label such as O2 counts that element's sites, in the structure's order.", "The values with spin–orbit coupling rest on a further run, with no atom moved and the spins started along c. All the others leave it out.", "Without a U, r²SCAN can turn an insulating oxide or halide with moments into a metal.", "The magnetic orders were compared without spin–orbit coupling, which is strong on Ir, and can change which is lowest.", "r²SCAN can give a metal moments that are too large, or that the real one lacks, and can choose the wrong order."], "caution": "Some of these results are doubtful; see the notes after them.", "values": {"magnetic_order": "antiferromagnetic", "kind_of_order_is_decided_in_this_method": true, "net_moment_μB_per_formula_unit": 0.0, "site_moments_μB": {"Ir": [0.68, -0.68], "O2": [0.08, -0.08], "O3": [0.11, -0.11]}, "with_spin_orbit": {"sizes_of_spin_moments_μB": {"Ir": 0.59}}, "without_it_on_the_same_k_points": {"sizes_of_spin_moments_μB": {"Ir": 0.68}}, "list_of_orders": [{"order": "the ground state's order (spins opposed in all of the Ir–Ir pairs at 4.82 Å and all at 7.09 Å)", "energy_meV_per_magnetic_atom": -36}, {"order": "spins opposed in all of the Ir–Ir pairs at 4.82 Å and none at 7.09 Å", "energy_meV_per_magnetic_atom": -20}, {"order": "spins opposed in half of the Ir–Ir pairs at 4.82 Å and none at 7.09 Å", "energy_meV_per_magnetic_atom": -11.5}, {"order": "spins opposed in half of the Ir–Ir pairs at 4.82 Å and all at 7.09 Å", "energy_meV_per_magnetic_atom": -10.3}, {"order": "parallel spins", "energy_meV_per_magnetic_atom": 0}]}, "structure": {"cell": {"a": 6.727, "b": 6.899, "c": 7.111}, "sites": [["Bi", "4k", 0, 0, 0.2549], ["Hg", "2b", 0.5, 0, 0], ["Ir", "2c", 0.5, 0, 0.5], ["O", "4g", 0.1899, 0, 0], ["O", "4h", 0.2142, 0, 0.5], ["O", "8n", 0, 0.3159, 0.2951]], "relaxed_in": "r²SCAN", "starting_structure": "a calculated one from the Alexandria database"}, "ground_state": {"method": "r²SCAN", "program": "The DFT code, and the DFT code for spin–orbit coupling, in r²SCAN's locally collinear form", "energy_above_hull_meV_per_atom": 87}, "notes_on_the_results": {"notes": ["By their coarse meshes of k-points, the list's energies can be several meV off.", "The crystal's relaxation began in space group P2/m with 12 atoms in the primitive cell, and ended within 0.03 Å of the higher symmetry of space group Cmmm.", "Spins are opposed in all of the Ir–Ir pairs at 4.82 Å and in none at 6.73 Å.", "This is the lowest state found from seven collinear starts. The list's distances and energies, per Ir, are from rougher runs with fewer k-points, on the structure relaxed from parallel spins. With the two compared states relaxed and with the full k-points, this state lies 42 meV per Ir below parallel spins. The list leaves out further states, from −2.1 up.", "With spin–orbit coupling, Ir's spin density can point many ways within each atom, and r²SCAN has no unique form for that. The run with it takes the locally collinear form, which follows the spin's direction at each point. The gap and Ir's spin can depend strongly on that choice, and on the code. The projected form, which is the DFT code's default and takes only the spin along one axis, tends to give narrower gaps, and the multicollinear form wider ones. None is known to be the most accurate.", "The integral of the spin density's size, whatever its direction, is 1.57 μB per formula unit with the coupling and 1.79 without it."]}}